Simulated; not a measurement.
{"formula": "C4H10Al3FNO13P3", "space_group": "P-1", "property": "spin–orbit splittings at the band edges", "method": {"name": "r²SCAN with spin–orbit coupling", "program": "dft", "known_error": "In our tests on 11 semiconductors with no atom heavier than tellurium, r²SCAN's split-off energies were typically 5% under the measured ones (in Carrier and Wei, arXiv:cond-mat/0403409), while its gaps are usually too narrow, and its spin splittings have had only one test against measurement (Sakano et al., arXiv:1205.3005)."}, "notes": ["The bands, and so the gap, were made self-consistent with spin–orbit coupling, with no atom moved.", "The crystal has an inversion, which with time reversal keeps every level twofold, so no band's spins are split.", "Coordinates of k are in the reciprocal axes of the conventional cell.", "The remaining notes are on the crystal's structure and ground state.", "The gap in r²SCAN+rVV10 is typically 20 to 30% too narrow, by our tests."], "caution": "The crystal's structure or ground state is in some doubt; see the notes after the results.", "structure": {"cell": {"a": 9.072, "b": 9.18, "c": 9.276, "alpha": 85.41, "beta": 75.69, "gamma": 89.42}, "sites": [["N", "2i", 0.1489, 0.286, 0.0228], ["H", "2i", 0.0596, 0.7949, -0.0052], ["H", "2i", 0.0028, 0.3696, 0.8908], ["H", "2i", 0.0971, 0.3364, 0.1194], ["H", "2i", 0.0333, 0.153, 0.7363], ["H", "2i", 0.1149, 0.0856, 0.15], ["H", "2i", 0.2386, 0.3494, 0.9611], ["H", "2i", 0.3093, 0.9509, -0.027], ["H", "2i", 0.21, 0.2359, 0.7286], ["H", "2i", 0.2971, 0.1665, 0.1289], ["H", "2i", 0.3732, 0.1166, 0.8633], ["Al", "2i", 0.1351, 0.4334, 0.4181], ["Al", "2i", 0.3736, 0.8433, 0.4243], ["Al", "2i", 0.3893, 0.6216, 0.8463], ["C", "2i", 0.0377, 0.263, 0.931], ["C", "2i", 0.1134, 0.1747, 0.8024], ["C", "2i", 0.2098, 0.1431, 0.0715], ["C", "2i", 0.2736, 0.0586, 0.9365], ["P", "2i", 0.1676, 0.6362, 0.6509], ["P", "2i", 0.3811, 0.6208, 0.1745], ["P", "2i", 0.3741, 0.1809, 0.4062], ["O", "2i", 0.0065, 0.3627, 0.3045], ["O", "2i", 0.1631, 0.0374, 0.8553], ["O", "2i", 0.2304, 0.788, 0.5807], ["O", "2i", 0.2167, 0.6073, 0.7995], ["O", "2i", 0.234, 0.5202, 0.5453], ["O", "2i", 0.2239, 0.2578, 0.4386], ["O", "2i", 0.2698, 0.4981, 0.242], ["O", "2i", 0.353, 0.6828, 0.0248], ["O", "2i", 0.3493, 0.0248, 0.369], ["O", "2i", 0.3708, 0.7488, 0.2704], ["O", "2i", 0.4466, 0.1767, 0.5398], ["O", "2i", 0.4545, 0.4405, 0.8565], ["O", "2i", 0.4865, 0.2551, 0.269], ["F", "2i", 0.0249, 0.6087, 0.4161]], "relaxed_in": "r²SCAN+rVV10", "starting_structure": "a measured one from the Crystallography Open Database"}, "values": {"r²SCAN_gap_without_the_coupling_eV": 5.64, "r²SCAN_gap_with_the_coupling_eV": 5.64, "valence_top_at": "zone-boundary point k = (0, 0, 0.5)", "conduction_bottom_at": "Γ", "valence_spin_splitting_meV": 0, "valence_spin_splitting_coefficient_α_eV_Å": 0, "conduction_spin_splitting_meV": 0, "conduction_spin_splitting_coefficient_α_eV_Å": 0}, "ground_state": {"method": "r²SCAN+rVV10", "program": "dft", "energy_above_hull_meV_per_atom": 83, "magnetic_order": "none"}, "notes_on_the_results": {"notes": ["Without the coupling, neither edge is a threefold level that lies clear of the other bands, so no split-off energy is given.", "The remaining notes are on the crystal's structure and ground state.", "The crystal's relaxation moved far from the starting structure."]}, "run_times": {"this_property": ["r²SCAN single point, 2 runs (70 atoms): 15 s (18 k-points) and 32 s (60 k-points) on 16 vCPUs (AMD EPYC).", "r²SCAN single point with band energies, 2 runs (70 atoms, 18 k-points): 17 s (bands at 14 k-points) and 42 s (bands at 68 k-points) on 16 vCPUs (AMD EPYC).", "r²SCAN+SOC single point with band energies (70 atoms, 18 k-points, with a search for the band edges over many further k-points): 48 s on 16 vCPUs (AMD EPYC).", "Together these used 41 vCPU-minutes."]}}